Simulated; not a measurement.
{"formula": "Ca2N2F", "space_group": "C2/c", "property": "Seebeck coefficient against doping and temperature", "of": {"carriers": "electrons"}, "method": {"name": "Boltzmann equation at a constant relaxation time, on r²SCAN's bands with spin–orbit coupling", "program": "The DFT code and BoltzTraP2 26.3.1", "known_error": "In our tests on six undoped semimetals at 300 K, it had the wrong sign in four, and missed the measured coefficients by 9 to 177 μV/K. In later tests with the DFT code on ScAs and WSi₂, whose bands overlap by over 1 eV, it had the right signs, and missed their small coefficients by up to 7 μV/K. Our only test on a doped crystal whose bands overlap by over 0.1 eV in r²SCAN was Cu₃SbSe₄, which is really a semiconductor, and there it missed measured coefficients by up to 340 μV/K."}, "notes": ["Each mass is that of one parabolic band with as many electrons and the same conductivity or Seebeck coefficient. Those are of the electrons alone, and count the undoped crystal's own among them.", "While one sign of carrier conducts, the coefficient depends on how the relaxation time changes with energy, and not on its length. The second set of values has scattering in proportion to the density of states, which in doped crystals missed measurements by more, nearly always falling short, and sometimes had the wrong sign. Among undoped semimetals it had the measured sign in CoSi, NbP, NbAs, TaAs and ScAs, but on r²SCAN's bands not in Fe₂VAl.", "Doping only moves the Fermi level in the static crystal's bands, which is crude at 10²¹ per cm³. Phonon drag and polarons are left out, and whether the crystal can be so doped or so heated isn't calculated."], "caution": "Some of these results are doubtful; see the notes after them.", "structure": {"cell": {"a": 12.488, "b": 4.065, "c": 6.13, "beta": 108.46}, "sites": [["Ca", "8f", 0.1397, 0.1736, 0.1146], ["N", "8f", 0.2186, 0.3738, 0.516], ["F", "4e", 0, 0.9319, 0.25]], "relaxed_in": "r²SCAN", "starting_structure": "a calculated one from the Alexandria database"}, "values": {"net_doping_per_cm3": [1e+18, 1e+19, 1e+20, 1e+21], "seebeck_coefficient_microvolt_per_K": {"300 K": [-1, -1, 0, 1], "600 K": [-2, -2, -1, 3], "900 K": [-3, -3, -2, 5]}, "seebeck_coefficient_with_scattering_by_density_of_states_microvolt_per_K": {"300 K": [5, 5, 6, 9], "600 K": [8, 8, 9, 18], "900 K": [9, 9, 10, 22]}, "seebeck_coefficient_by_axis_microvolt_per_K": {"best conducting": {"300 K": [0, 0, 0, 2], "600 K": [-1, -1, -1, 3], "900 K": [-2, -2, -1, 6]}, "second": {"300 K": [-1, -1, -1, 1], "600 K": [-3, -3, -2, 3], "900 K": [-4, -4, -3, 6]}, "third": {"300 K": [2, 2, 2, -2], "600 K": [1, 1, 0, -10], "900 K": [2, 2, 0, -15]}}, "conductivity_over_relaxation_time_1e18_per_ohm_m_s": {"300 K": [130, 130, 130, 130], "600 K": [130, 130, 130, 130], "900 K": [130, 130, 130, 130]}, "conductivity_over_relaxation_time_by_axis_1e18_per_ohm_m_s": {"best conducting": {"300 K": [270, 270, 270, 270], "600 K": [270, 270, 270, 270], "900 K": [260, 260, 260, 260]}, "second": {"300 K": [120, 120, 120, 120], "600 K": [120, 120, 120, 120], "900 K": [120, 120, 120, 120]}, "third": {"300 K": [1.9, 1.9, 1.9, 1.9], "600 K": [1.9, 1.9, 1.9, 1.9], "900 K": [2.1, 2.1, 2.1, 2.1]}}, "undoped_seebeck_coefficient_microvolt_per_K": {"300 K": -1, "600 K": -2, "900 K": -3}, "undoped_seebeck_coefficient_with_scattering_by_density_of_states_microvolt_per_K": {"300 K": 5, "600 K": 8, "900 K": 9}, "undoped_seebeck_coefficient_by_axis_microvolt_per_K": {"best conducting": {"300 K": 0, "600 K": -1, "900 K": -2}, "second": {"300 K": -1, "600 K": -3, "900 K": -4}, "third": {"300 K": 2, "600 K": 1, "900 K": 2}}, "undoped_conductivity_over_relaxation_time_1e18_per_ohm_m_s": {"300 K": 130, "600 K": 130, "900 K": 130}, "undoped_conductivity_over_relaxation_time_by_axis_1e18_per_ohm_m_s": {"best conducting": {"300 K": 270, "600 K": 270, "900 K": 260}, "second": {"300 K": 120, "600 K": 120, "900 K": 120}, "third": {"300 K": 1.9, "600 K": 1.9, "900 K": 2.1}}, "undoped_carriers_of_each_sign_per_cm3": {"300 K": 3.1e+21, "600 K": 3.1e+21, "900 K": 3.1e+21}, "fermi_level_above_the_conduction_band_bottom_eV": {"300 K": [0.41, 0.41, 0.41, 0.47], "600 K": [0.4, 0.4, 0.41, 0.46], "900 K": [0.4, 0.4, 0.41, 0.46]}, "conductivity_mass_in_electron_masses": {"300 K": [1.4, 1.4, 1.5, 1.7], "600 K": [1.5, 1.5, 1.5, 1.7], "900 K": [1.6, 1.6, 1.6, 1.8]}, "seebeck_mass_in_electron_masses": {"300 K": [0.47, 0.47, 0.46, 0.35], "600 K": [0.5, 0.5, 0.49, 0.33], "900 K": [0.52, 0.52, 0.5, 0.32]}, "highest_power_factor_over_relaxation_time_1e10_W_per_m_K2_s": {"300 K": 0.005, "600 K": 0.046, "900 K": 0.1}, "doping_at_that_power_factor_per_cm3": {"300 K": 1e+17, "600 K": 1e+17, "900 K": 1e+17}, "seebeck_coefficient_at_that_power_factor_microvolt_per_K": {"300 K": -1, "600 K": -2, "900 K": -3}, "overlap_of_these_bands_eV": 0.86}, "ground_state": {"method": "r²SCAN", "program": "dft", "energy_above_hull_meV_per_atom": 72, "magnetic_order": "none"}, "notes_on_the_results": {"notes": ["The undoped crystal's own electrons and holes change the coefficient by 10 μV/K or more up to 10²¹ per cm³ at 300 K, up to 10²¹ at 600 K and up to 10²¹ at 900 K, and the second set's often at heavier doping and lower temperature too. Those values, of which some even have their sign reversed, hang on the overlap, and on giving electrons and holes the same relaxation time. r²SCAN can close a real gap. HSE06 gives these bands no gap.", "The bands have an overlap of 0.86 eV, against an overlap of 0.77 eV without spin–orbit coupling. A narrow gap or an overlap can change much with the method, and these results with it.", "Within 0.3 eV of their bottom, the conduction bands have minima at a point near k = (0.01, 0.2, −0.5) (2 valleys). Here k is in the reciprocal axes of the conventional cell. Valleys with a barrier of under 15 meV between them count as one.", "BoltzTraP2 interpolated the bands from 609 k-points that symmetry leaves distinct, and misses further points in and around the overlap by about 7 meV.", "If the real crystal has a gap, even HSE06 may leave it too narrow or closed, since the structure was relaxed without one, which can move the bonds that set it.", "The undoped values hang on the overlap, and the coefficient above all on the assumption that electrons and holes have the same relaxation time. At 300, 600 and 900 K the two sets disagree even in its sign, so the bands alone don't settle it.", "The values without an axis are for grains of all orientations side by side. In so low a symmetry the axes are the conductivity's principal ones, which are found anew at each doping and temperature. It can conduct under 5% as well along the third as it does at best, so the coefficient there is of little use, and a few carriers of the other sign can set it.", "The highest power factor is sought among the dopings of 10¹⁷ to 10²¹ per cm³ that give the coefficient the carriers' own sign, and leave the Fermi level within 0.5 eV of the overlap. At 300, 600 and 900 K it is still rising at one of those limits. At 300, 600 and 900 K its coefficient is under 100 μV/K in size, so the carriers' own conduction of heat would leave a poor thermoelectric."]}, "run_times": {"this_property": ["r²SCAN+SOC single point with band energies, 3 runs (10 atoms, 360 k-points): from 27 s (bands at 80 k-points) to 1.9 min (bands at 303 k-points) on 16 vCPUs (Intel Xeon), summing to 3.3 min.", "BoltzTraP2, band interpolation and Boltzmann transport (10 atoms, 5 bands, 609 irreducible k-points): 8 s on 4 vCPUs (AMD EPYC).", "BoltzTraP2, band interpolation and search for valleys (10 atoms, 5 bands, 609 irreducible k-points): 7 s on 4 vCPUs (AMD EPYC).", "Together these used 54 vCPU-minutes."]}}